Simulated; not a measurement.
{"material": "amorphous Sb₂₄As₂₁Ge₁₆Se₃₉", "family": "selector and phase-change alloys", "design": {"base": "Se", "second": "As", "second_percent": 21, "third": "Ge", "third_percent": 16, "fourth": "Sb", "fourth_percent": 24}, "nominal_atomic_percent": {"As": 21.0, "Ge": 16.0, "Sb": 24.0, "Se": 39.0}, "method": "One cell of this glass, which learned potentials quenched from the melt and DFT then relaxed. One cell's values scatter about the glass's. The melts were cooled under a load, which was chosen to bring six trial glasses near their measured densities. So fast a quench leaves more disorder than a real glass has, and the composition may really crystallise or unmix. The cells were relaxed in r²SCAN+rVV10 at one k-point, without spin, first by VASP and then more tightly by our DFT code, which moved this cell's atoms by up to 0.23 Å. The density, the neighbours, the spectrum and HSE06's levels are our DFT code's, of the cells as it left them. The moduli, the formation energy and any dielectric constant are VASP's, of the cells as VASP had left them. A cell counts as relaxed if no force is over 0.15 eV/Å. A learned potential proposes how the ions follow a strain or a field, and directions in which it slides are pinned. That can leave one cell's modulus a fifth too high. The moduli are Voigt's averages, an upper bound. Neighbours are counted within 0.4 Å of the sum of their covalent radii but not across four-membered rings, and their means are over the atoms. The mean bond length averages each kind of bond's median. The formation energy is from the elements' crystals and molecules, whose runs had their own cutoff and k-meshes, with no correction. The electrons' responses are plain r²SCAN's. The spectrum is our DFT code's, of independent electrons on a 2×2×2 mesh, with the empty bands raised by HSE06's shift. Tauc's line is fitted where α is 100,000 to 400,000 per cm. The index is at 1550 nm, from that spectrum alone. The index leaves out the defects' absorption, below the Tauc gap or under 0.25 eV in r²SCAN. From that cut up to the foot of the range of Tauc's fit, or to 0.2 eV above the cut if that is higher, ε₂ is capped by a curve of Tauc's form, (1 − cut/E)², which is scaled to meet the spectrum there, so that ε₂ falls to zero with no step. That shape is a choice. The cut, and the share of ε₂ that the cap keeps, are the whole glass's. A nearly gapless cell's index can be a fifth from the others'. In plain r²SCAN this cell's gap is 0.36 eV at Γ, but 0.13 eV on the spectrum's mesh, so a gap at Γ overstates its band gap.", "check_against_measurements": {"summary": "Against measurements on chalcogenide films and glasses, this method's mean error, and its root-mean-square error in a change, were: density 3% low and 4% (32 cases, and 1 with no value); Young's modulus 14% low and 20% (32 cases); index 7% high and 11% (18 cases); dielectric constant κ 4% high and 24% (8 cases, and 2 with no value); Tauc gap 22% low and 29% (27 cases). Over amorphous materials of all sorts, they were 1% high and 2% for 50 bond lengths, and 1% high and 13% for 53 coordination numbers. Between like materials the Tauc gap did no better than predicting no change. There were too few cases to judge dielectric constant κ. No formation energy or thermal conductivity was compared. The check didn't have the cap on the spectrum, or our DFT code's relaxation, spectra and levels, so the errors with those are untested.", "properties": {"density": {"bar": "met", "least_change_taken_as_resolved": "10%"}, "Young's modulus": {"bar": "missed, with an error in a change of 20%, against a bar of 13% and 44% for predicting no change", "least_change_taken_as_resolved": "22%"}, "refractive index": {"bar": "missed, with an error in a change of 11%, against a bar of 3.5% and 22% for predicting no change", "least_change_taken_as_resolved": "13%"}, "mean bond length": {"bar": "missed, with an error in a change of 2.7% among films, against a bar of 2% and 22% for predicting no change", "least_change_taken_as_resolved": "4%"}, "mean coordination number": {"bar": "missed, with an error in a change of 13% (15% among films), against a bar of 10% and 69% for predicting no change", "least_change_taken_as_resolved": "17%"}}, "failed": {"Tauc gap, between like materials": "an error in a change of 29%, against a bar of 9% and 24% for predicting no change"}}, "atoms_in_the_cell": {"As": 21, "Ge": 16, "Sb": 23, "Se": 38}, "density_g_per_cm3": 4.964, "youngs_modulus_gpa": null, "mean_coordination": 2.837, "mean_bond_length_angstrom": 2.545, "formation_energy_ev_per_atom": -0.061, "refractive_index": 3.468, "tauc_gap_ev": 0.949, "bulk_modulus_gpa": null, "shear_modulus_gpa": null, "hse06_gap_between_levels_at_gamma_ev": 0.548, "failures": ["It gave no response to a field. As VASP had left it, its gap in r²SCAN is under 0.25 eV, which is too narrow for a finite field."], "structure_from_the_learned_potential": {"cubic_cell_side_angstrom": 14.149, "positions_angstrom": {"As": [[14.086, 0.336, 13.045], [3.856, 5.531, 0.767], [11.151, 0.53, 3.282], [0.856, 13.104, 9.91], [3.576, 1.423, 8.569], [5.214, 6.947, 8.355], [3.198, 13.682, 4.673], [8.782, 8.907, 9.593], [3.738, 2.838, 3.291], [9.075, 4.32, 2.974], [6.325, 11.014, 8.891], [3.155, 9.96, 9.484], [0.701, 3.721, 12.876], [5.993, 1.988, 8.261], [2.074, 13.898, 11.957], [3.47, 1.78, 1.075], [7.304, 11.318, 0.648], [12.839, 13.83, 11.019], [1.044, 10.744, 10.558], [4.296, 12.059, 9.709], [2.082, 1.701, 4.717]], "Ge": [[4.95, 10.568, 0.809], [7.682, 10.195, 12.637], [6.009, 7.078, 1.41], [14.085, 11.617, 3.75], [0.348, 6.05, 7.507], [6.31, 8.699, 9.76], [9.479, 3.309, 9.973], [2.405, 5.444, 12.993], [10.515, 0.515, 5.681], [4.967, 14.066, 1.54], [12.139, 4.245, 6.755], [7.931, 7.313, 4.118], [13.613, 12.616, 0.359], [11.201, 3.031, 3.076], [10.382, 2.793, 7.72], [9.729, 2.885, 13.077]], "Sb": [[0.631, 2.711, 1.157], [5.372, 3.396, 0.224], [2.07, 2.28, 11.067], [10.045, 6.021, 1.078], [12.548, 9.091, 1.065], [11.231, 11.874, 11.831], [7.461, 9.372, 5.834], [3.933, 13.278, 7.28], [9.833, 7.069, 11.289], [2.967, 3.275, 6.749], [8.637, 11.796, 3.343], [13.798, 6.35, 11.107], [2.057, 4.837, 2.598], [7.334, 5.632, 7.412], [7.106, 13.88, 14.043], [5.977, 8.166, 12.375], [7.817, 12.217, 10.824], [4.818, 3.046, 11.524], [5.679, 0.317, 4.108], [14.073, 8.309, 4.671], [4.687, 8.219, 6.058], [11.494, 10.86, 6.33], [13.558, 9.601, 8.793]], "Se": [[7.829, 5.104, 9.908], [1.167, 7.484, 12.858], [11.329, 3.78, 11.332], [9.421, 12.506, 6.011], [13.554, 12.395, 5.934], [1.668, 10.017, 3.735], [3.418, 12.281, 1.275], [9.735, 5.815, 4.72], [8.839, 2.213, 6.018], [8.675, 8.155, 2.011], [11.757, 0.853, 7.705], [5.703, 13.353, 11.931], [6.186, 11.865, 4.1], [12.004, 10.567, 3.168], [8.821, 0.222, 2.774], [3.873, 5.431, 11.129], [12.948, 3.674, 4.586], [9.004, 7.85, 7.458], [12.214, 6.628, 7.158], [0.261, 13.544, 2.439], [6.468, 13.937, 7.387], [11.227, 12.547, 0.196], [0.418, 10.445, 0.142], [13.586, 7.12, 2.411], [8.374, 1.692, 11.209], [9.762, 9.077, 13.033], [12.342, 8.548, 10.906], [8.431, 5.216, 13.334], [14.139, 3.748, 8.027], [4.799, 8.917, 2.487], [1.384, 7.146, 9.299], [6.063, 5.91, 3.669], [2.934, 9.968, 7.058], [4.015, 9.737, 12.918], [12.185, 3.457, 0.963], [5.579, 3.272, 6.236], [1.617, 6.466, 5.559], [11.723, 11.516, 8.817]]}}, "structure_relaxed_by_dft": {"cubic_cell_side_angstrom": 14.187, "positions_angstrom": {"As": [[0.043, 0.311, 13.115], [3.936, 5.646, 0.682], [11.213, 0.511, 3.257], [0.791, 13.185, 9.845], [3.485, 1.047, 8.46], [5.147, 6.906, 8.388], [3.189, 13.94, 4.697], [8.686, 8.962, 9.64], [3.801, 3.059, 3.354], [9.095, 4.335, 2.955], [6.222, 10.988, 8.951], [3.038, 9.915, 9.582], [0.803, 3.66, 12.878], [5.821, 1.863, 8.507], [2.1, 13.86, 11.882], [3.546, 1.907, 1.17], [7.371, 11.418, 0.611], [12.948, 14.125, 11.074], [0.944, 10.829, 10.588], [4.151, 12.046, 9.728], [2.125, 1.912, 4.747]], "Ge": [[5.017, 10.713, 0.796], [7.701, 10.278, 12.635], [6.094, 7.206, 1.413], [14.083, 11.59, 3.8], [0.287, 5.991, 7.472], [6.227, 8.671, 9.797], [9.472, 3.321, 9.982], [2.458, 5.443, 12.963], [10.577, 0.474, 5.667], [5.089, 0.037, 1.596], [12.093, 4.203, 6.796], [7.953, 7.314, 4.149], [13.813, 12.568, 0.355], [11.235, 3.038, 3.045], [10.332, 2.743, 7.716], [9.731, 3.023, 13.138]], "Sb": [[0.707, 2.812, 1.186], [5.456, 3.509, 0.269], [2.265, 2.207, 11.038], [10.057, 6.074, 1.055], [12.663, 9.281, 0.894], [11.203, 12.285, 11.816], [7.302, 9.379, 5.83], [4.29, 12.842, 7.087], [9.81, 7.124, 11.325], [2.959, 3.225, 7.015], [8.645, 11.873, 3.43], [13.889, 6.288, 11.064], [2.149, 4.996, 2.511], [7.232, 5.589, 7.388], [7.179, 13.974, 14.036], [5.981, 8.216, 12.432], [7.786, 12.255, 10.748], [4.979, 3.061, 11.61], [5.709, 0.446, 4.214], [13.966, 8.223, 4.551], [4.535, 8.144, 6.115], [11.521, 10.873, 6.361], [13.544, 9.582, 8.88]], "Se": [[7.763, 5.046, 9.88], [1.233, 7.476, 12.771], [11.313, 3.847, 11.353], [9.444, 12.522, 6.066], [13.553, 12.425, 5.982], [1.616, 9.967, 3.854], [3.509, 12.436, 1.316], [9.797, 5.835, 4.708], [8.872, 2.138, 5.938], [8.758, 8.183, 2.05], [11.766, 0.827, 7.718], [5.766, 13.452, 11.938], [6.174, 12.036, 4.131], [12.056, 10.445, 3.22], [8.87, 0.226, 2.797], [3.944, 5.384, 11.103], [12.917, 3.678, 4.607], [8.953, 8.014, 7.455], [12.162, 6.572, 7.268], [0.287, 13.508, 2.474], [6.631, 14.011, 7.574], [11.446, 12.316, 0.223], [0.683, 10.454, 0.231], [13.607, 7.186, 2.207], [8.467, 1.734, 11.353], [9.794, 9.142, 12.997], [12.424, 8.486, 10.993], [8.384, 5.384, 13.325], [14.11, 3.689, 8.047], [4.969, 9.082, 2.526], [1.373, 7.106, 9.227], [6.102, 5.924, 3.625], [2.742, 9.788, 7.148], [4.03, 9.801, 13.0], [12.271, 3.506, 0.96], [5.589, 3.353, 6.499], [1.468, 6.297, 5.449], [11.569, 11.289, 8.959]]}}, "structure_as_vasp_had_left_it": {"cubic_cell_side_angstrom": 14.182, "positions_angstrom": {"As": [[14.165, 0.319, 13.065], [3.969, 5.648, 0.646], [11.172, 0.48, 3.243], [0.772, 13.18, 9.822], [3.485, 1.051, 8.45], [5.175, 6.896, 8.395], [3.122, 13.961, 4.675], [8.722, 8.937, 9.671], [3.828, 3.09, 3.342], [9.081, 4.319, 2.979], [6.302, 10.994, 8.935], [3.083, 9.915, 9.566], [0.792, 3.669, 12.859], [5.842, 1.833, 8.453], [2.064, 13.859, 11.874], [3.555, 1.922, 1.164], [7.348, 11.42, 0.63], [12.885, 14.067, 11.018], [0.981, 10.821, 10.568], [4.218, 12.038, 9.704], [2.115, 1.968, 4.719]], "Ge": [[4.991, 10.706, 0.791], [7.712, 10.286, 12.644], [6.12, 7.209, 1.415], [14.099, 11.626, 3.752], [0.297, 5.99, 7.476], [6.256, 8.676, 9.791], [9.489, 3.292, 10.012], [2.462, 5.444, 12.94], [10.583, 0.452, 5.674], [5.058, 0.022, 1.605], [12.086, 4.195, 6.8], [7.958, 7.318, 4.191], [13.694, 12.607, 0.346], [11.225, 3.013, 3.05], [10.344, 2.716, 7.744], [9.745, 3.01, 13.18]], "Sb": [[0.723, 2.813, 1.179], [5.481, 3.498, 0.229], [2.236, 2.21, 11.017], [10.057, 6.062, 1.087], [12.611, 9.218, 0.954], [11.266, 12.084, 11.809], [7.288, 9.408, 5.873], [4.221, 12.834, 7.06], [9.829, 7.099, 11.375], [2.965, 3.244, 7.009], [8.584, 11.849, 3.432], [13.862, 6.3, 11.07], [2.174, 5.021, 2.483], [7.27, 5.58, 7.406], [7.163, 13.986, 14.055], [5.983, 8.22, 12.427], [7.864, 12.278, 10.778], [4.969, 3.046, 11.562], [5.662, 0.441, 4.228], [14.001, 8.274, 4.59], [4.557, 8.122, 6.107], [11.528, 10.851, 6.333], [13.588, 9.55, 8.858]], "Se": [[7.79, 5.031, 9.904], [1.222, 7.479, 12.783], [11.331, 3.816, 11.389], [9.439, 12.499, 6.085], [13.56, 12.425, 5.943], [1.641, 9.998, 3.795], [3.469, 12.424, 1.301], [9.803, 5.813, 4.729], [8.87, 2.115, 5.974], [8.769, 8.184, 2.089], [11.787, 0.807, 7.727], [5.783, 13.454, 11.938], [6.116, 12.01, 4.162], [12.041, 10.523, 3.175], [8.813, 0.225, 2.838], [3.94, 5.383, 11.071], [12.915, 3.615, 4.625], [8.974, 8.017, 7.468], [12.168, 6.575, 7.258], [0.281, 13.558, 2.436], [6.589, 13.975, 7.452], [11.318, 12.498, 0.193], [0.562, 10.478, 0.195], [13.579, 7.167, 2.278], [8.471, 1.719, 11.397], [9.789, 9.128, 13.048], [12.42, 8.527, 10.991], [8.385, 5.384, 13.344], [14.119, 3.686, 8.045], [4.941, 9.065, 2.514], [1.382, 7.104, 9.239], [6.111, 5.925, 3.637], [2.756, 9.768, 7.136], [4.021, 9.808, 12.972], [12.266, 3.504, 0.969], [5.592, 3.362, 6.475], [1.47, 6.314, 5.439], [11.613, 11.287, 8.878]]}}, "notes_on_the_results": {"why_null": "Values of youngs_modulus_gpa, bulk_modulus_gpa and shear_modulus_gpa that aren't known to be sound are left out."}, "run_times": ["melt and quench on a learned NEP in LAMMPS, and an anneal on PET-MAD-S 1.6, 6 runs (98 to 102 atoms): 997 to 2,104 s each on 4 vCPUs (AMD EPYC).", "r²SCAN+rVV10 relaxation in our DFT code, 6 runs (98 to 102 atoms): 173 to 269 s each on 8 vCPUs (AMD EPYC, Intel Xeon).", "r²SCAN optical spectrum and HSE06 levels in our DFT code, 6 runs (98 to 102 atoms): 114 to 142 s each on 16 vCPUs (AMD EPYC)."]}